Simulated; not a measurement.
{"series": "Single impacts of Ar on β-Si₃N₄(0001) with 6.0 NH₂ and 6.0 NH per nm², after adding 5.3 HCl per nm², along the normal, aimed at point 1 of an evenly scattered sequence", "what_changes": "the impact's energy", "about": "These values are gathered from the members' own records, and the series may have further members that aren't given here. A pair of members is compared in the methods that have both. The methods disagree on it if two put it in opposite orders, each by more than any stated margin, and it's otherwise too close to tell if one is within that margin. Signs are counted likewise. A percentage is null where the mean size is within the margin. Agreement between methods doesn't show that they're right.", "quantities": [{"quantity": "the greatest kinetic energy of any of the slab's atoms, in eV", "methods_and_checks": ["Each value is from one trajectory of a neutral atom into a slab at rest, by Born–Oppenheimer dynamics in VASP in the functional that is named. It hasn't been checked against measurements."], "members": [{"member": "25 eV", "note": "Its own record lists a doubt.", "r²SCAN": 7.19}, {"member": "50 eV", "note": "Its own record lists a doubt.", "r²SCAN": 6.13}]}, {"quantity": "the potential energy at the step with the greatest force on the projectile, in eV", "methods_and_checks": ["Single points in VASP on structures from one r²SCAN trajectory for each member, counted from the slab at rest and the projectile far away. All the methods share those structures, and what an impact leaves is partly chance, so their agreement doesn't make a jump between members a trend. No such energy has been checked against a measurement."], "members": [{"member": "25 eV", "note": "Its own record lists a doubt.", "r²SCAN": 11.92, "r²SCAN+rVV10": 11.67, "PBEsol": 11.05, "RPBE": 12.79}, {"member": "50 eV", "note": "Its own record lists a doubt.", "r²SCAN": 9.53, "r²SCAN+rVV10": 9.34, "PBEsol": 8.91, "RPBE": 10.15}], "agreement": {"margin": 0.2, "all methods": {"on_each_member's_sign": {"agree": 2, "disagree": 0}, "on_each_pair's_order": {"agree": 1, "disagree": 0}}, "r²SCAN+rVV10 against r²SCAN": {"on_each_member's_sign": {"agree": 2, "disagree": 0}, "on_each_pair's_order": {"agree": 1, "disagree": 0}, "mean_difference": -0.22, "mean_absolute_difference_as_percent_of_the_mean_size": 2.1, "mean_absolute_difference_in_changes_between_members_as_percent_of_their_mean_size": 2.5}, "PBEsol against r²SCAN": {"on_each_member's_sign": {"agree": 2, "disagree": 0}, "on_each_pair's_order": {"agree": 1, "disagree": 0}, "mean_difference": -0.745, "mean_absolute_difference_as_percent_of_the_mean_size": 6.9, "mean_absolute_difference_in_changes_between_members_as_percent_of_their_mean_size": 10.5}, "RPBE against r²SCAN": {"on_each_member's_sign": {"agree": 2, "disagree": 0}, "on_each_pair's_order": {"agree": 1, "disagree": 0}, "mean_difference": 0.745, "mean_absolute_difference_as_percent_of_the_mean_size": 6.9, "mean_absolute_difference_in_changes_between_members_as_percent_of_their_mean_size": 10.5}}}]}